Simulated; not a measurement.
{"formula": "Co13Ni2", "space_group": "P-1", "property": "magnetic moments under pressure", "method": {"name": "r²SCAN, from cells of slightly less and more volume with the shape and atoms relaxed, at 0 K", "program": "dft", "known_error": "In our tests of r²SCAN on three strongly magnetic metals, the net moment's fall with pressure was within 12% of the measured one in two of them, but three times too small in YFe₂, and in 29 crystals whose d ln m/d ln V was 1 or more, another meta-GGA found no magnetic order in half, and typically differed by a factor of two in the rest."}, "notes": ["The remaining notes are on the crystal's structure and ground state.", "r²SCAN puts the magnetic metals Cr, Fe and Co too low in energy beside many of their compounds, so one that has been made can seem unstable, most of all where that element is among its competing phases.", "r²SCAN can give a metal moments that are too large, or that the real one lacks, and can choose the wrong order."], "caution": "The crystal's structure or ground state is in some doubt; see the notes after the results.", "structure": {"cell": {"a": 4.642, "b": 6.092, "c": 6.256, "alpha": 72.1, "beta": 82.29, "gamma": 78.19}, "sites": [["Co", "1a", 0, 0, 0], ["Co", "2i", 0.1431, 0.4017, 0.6635], ["Co", "2i", 0.0674, 0.2045, 0.331], ["Co", "2i", 0.1985, 0.6027, 1.0032], ["Co", "2i", 0.3247, -0.0006, 0.6638], ["Co", "2i", 0.466, 0.398, 0.3293], ["Co", "2i", 0.3974, 0.1971, 1.0049], ["Ni", "2i", 0.2682, 0.8, 0.3334]], "relaxed_in": "r²SCAN", "starting_structure": "a calculated one from the Alexandria database"}, "values": {"log_moment_slope_with_log_volume": 0.46, "hydrostatic_bulk_modulus_GPa": 203}, "ground_state": {"method": "r²SCAN", "program": "dft", "energy_above_hull_meV_per_atom": 22, "magnetic_order": "ferromagnetic"}, "notes_on_the_results": {"notes": ["With 2% less and more volume (steps of 0.02 in ln V), and the shape and atoms relaxed, in the same magnetic order, the pressure changes by +4.27 and −3.87 GPa, which is a bulk modulus of 203 GPa. Each 1% of volume changes a by 0.34%, b by 0.32% and c by 0.35%, and the angles too.", "The integral of the spin density's size, which is 2.00 μB per atom, changes by −0.92% when squeezed and by +0.94% when stretched, so d ln m/d ln V is 0.46. The net moment changes by −0.218 and +0.226 μB per formula unit.", "The remaining notes are on the crystal's structure and ground state.", "The crystal's relaxation moved far from the starting structure."]}, "run_times": {"this_property": ["r²SCAN relaxation in a fixed cell, 9 runs (15 atoms, 539 k-points, spin-polarised): from 2.0 min (1 step) to 6.3 min (4 steps) on 16 vCPUs, summing to 36 min."]}}